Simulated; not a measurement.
{"formula": "BiICl2", "space_group": "C2/m", "property": "effective masses", "method": {"name": "r²SCAN+rVV10 without spin–orbit coupling or phonons, as the bare bands' conductivity masses, averaged over each edge's carriers at 300 K", "program": "The DFT code and BoltzTraP2 26.3.1", "known_error": "Without spin–orbit coupling, masses in compounds of Tl, Pb, Bi, Po or At can be far off, and in our tests on two lead chalcogenides were about four times the measured ones or more."}, "notes": ["The layers lie in the ab plane.", "A carrier's mass is the harmonic mean over directions.", "The distance to the next band is the least at one k-point, among the states within 0.1 eV of the edge.", "Spin–orbit coupling on its heavy atoms can change the masses markedly.", "Coordinates of k are in the reciprocal axes of the conventional cell.", "The remaining notes are on the crystal's structure and ground state.", "Without spin–orbit coupling, the gap in r²SCAN+rVV10 of a compound of Pb, Bi or Po can be far wider than the real one, as it is in PbTe and Bi₂Te₃.", "With spin–orbit coupling a gap in r²SCAN+rVV10 is usually too narrow, so it needn't be nearer the real one than the gap without."], "values": {"electron_mass_mₑ": 0.74, "electron_masses_by_direction_mₑ": {"normal to the bc plane": 0.5, "along b": 0.61, "along c": 2.4}, "electron_mass_within_layers_mₑ": 0.56, "electron_density_of_states_mass_mₑ": 0.84, "effective_density_of_conduction_states_at_300_K_per_cm3": 1.9e+19, "conduction_bottom_at": "zone-boundary point k = (0, 0, 0.5)", "distance_to_the_next_conduction_band_eV": 0.4, "hole_mass_mₑ": 1.6, "hole_masses_by_direction_mₑ": {"at 9° from [101]": 1.2, "along b": 1.8, "at 6° from [10−1]": 1.8}, "hole_mass_within_layers_mₑ": 1.7, "hole_density_of_states_mass_mₑ": 1.8, "effective_density_of_valence_states_at_300_K_per_cm3": 6.3e+19, "valence_top_at": "zone-boundary point k = (0, 1, 0)", "distance_to_the_next_valence_band_eV": 0.02}, "structure": {"cell": {"a": 6.782, "b": 13.076, "c": 6.478, "beta": 101.18}, "sites": [["Bi", "4g", 0, 0.1644, 0], ["I", "4i", 0.229, 0, 0.2879], ["Cl", "8j", 0.2154, 0.3156, 0.2414]], "relaxed_in": "r²SCAN+rVV10", "starting_structure": "a calculated one, made by putting other elements into a structure from the Materials Project or the Crystallography Open Database and relaxing it with the learned potential PET-OMat"}, "ground_state": {"method": "r²SCAN+rVV10", "program": "dft", "energy_above_hull_meV_per_atom": 24, "magnetic_order": "none"}, "run_times": {"this_property": ["r²SCAN+rVV10 single point with band energies, 5 runs (8 atoms, 36 k-points): from 8 s (bands at 259 k-points) to 15 s (bands at 320 k-points) on 16 vCPUs (AMD EPYC), summing to 55 s.", "BoltzTraP2, band interpolation and Boltzmann transport (8 atoms, 5 bands, 583 irreducible k-points): 5 s on 4 vCPUs (AMD EPYC).", "Together these used 15 vCPU-minutes."]}}